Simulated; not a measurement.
{"film": "Cu", "face": "Cu(111)", "precursor": "Cu(P(CH3)3)(acac)", "co_reactants": ["Zn(C2H5)2"], "abbreviations": {"Hacac": "acetylacetone (enol), C5H8O2", "acac": "acetylacetonate, C5H7O2"}, "about": "A calculated cycle of thermal atomic layer deposition (ALD), in growth on one face of the film itself, so it says nothing of nucleation on another material. Its values are calculated, and use a measurement only where they say so. The precursor and the process may never have been tried, and volatility wasn't calculated. * marks an adsorbed species, (g) a gas and (s) a solid. Formulas show which atoms are joined, and no multiple bonds.", "caveat": "In rev-vdW-DF2's tests of this slab with Cl, CO and an adatom, a finer k-mesh than the energies' moved an energy of adsorption by up to 0.02 eV (1.4%), a wider cell (where the site was the same) by 0.03 eV (2.2%), and more held layers by 0.04 eV (3.0%), where the percentages are of those energies' mean size.", "series": ["Thermal ALD on Cu(111) with Zn(C2H5)2, in which the metal's precursor changes", "Thermal ALD on Cu(111) from Cu(P(CH3)3)(acac), in which the co-reactant changes", "Thermal ALD from Cu(P(CH3)3)(acac) and Zn(C2H5)2, in which the film or its face changes"], "conditions": "Cu(P(CH3)3)(acac) at 10 Pa for 2 s, then Zn(C2H5)2 at 100 Pa for 10 s, each followed by 5 s in vacuum.", "method": {"slab": "The slab was cut from the crystal at rev-vdW-DF2's lattice (a = 3.608 Å), and is 6.2 Å thick, with its lowest 50% of atoms held.", "dft": "Plane-wave PAW DFT in our DFT code. Each adsorbed fragment and each step was calculated alone on a slab about 11 to 14 Å wide. Learned potentials proposed poses and paths, and rev-vdW-DF2 gave the structures and the adsorbates' harmonic vibrations. r²SCAN+rVV10, optB88-vdW and RPBE are single points on those. optB88-vdW is close kin to rev-vdW-DF2, so their agreement shows little. RPBE has no dispersion, and can leave a molecule unbound on those structures, which acts as a false barrier to its landing, so its kinetics means little for bulky precursors.", "network": "The steps were listed by rule: the loss of each ligand, the scissions of small fragments, chosen transfers of H and of ligands, and the ways to volatile products. A step outside that list may be faster. A metal complex or silane that any of our cycles doses is taken only in the pose in which it lands, even where a step makes it on the face. Some have a form that is lower by 0.2 to about 2 eV, so such a step can be far too slow. A larger ligand breaks down only by the one or two routes that a rough search with the learned potential PET-MAD found easiest, and takes H in one order. That choice matters: for one Ru precursor, adding other cycles' carbon fragments cut the growth 7 to 600 times, and the precursor's own deposition thousands of times. The co-reactant by itself runs on all this cycle's steps, which depend on the precursor's ligands, so its own deposit, and whether growth counts as self-limited, can differ greatly between cycles on one face.", "rates": "Harmonic transition-state theory, on the adsorbates' own modes less a saddle's lowest, with those under 50 cm⁻¹ raised to that, and ideal gases with their full entropy. There's no tunnelling, and equivalent paths count once. Diffusion and a molecule's landing in its adsorbed state are assumed to have no barrier. An atom joins or leaves a solid, with no barrier, as a bare adatom. On a flat face a lone one usually lies well above the solid, so the last ligand may leave more easily at a real step or island. A metal atom can also do so with one of the face's O, as at a kink, and in a further run with one halogen. Either can give etching, which may or may not be real. Where DFT's layers of a compound film's own elements, or of Al or Zn, gather into islands, atoms also pass straight between those and the solids, which can speed etching as well as growth, though a step's values are a lone adatom's. Other atoms first have to leave theirs.", "simulation": "Our own mean-field rate equations, with 15 sites a nm² and nothing fitted to measurements, ran from the clean face for up to 100 cycles. Residues can go on building up for thousands, so even a growth that isn't marked as still changing may later fall, or stop. By-products never return, one with a metal, Si or B but no C or H leaves no faster than its vapour pressure in that functional allows (where it isn't also a reactant, and the calculated solids and 100 Pa of O2 can make it up; RPBE's is often many powers of ten above the others', and can give false etching), and the face keeps its structure. In a cycle, residues stay on top and block the face, and a solid that their chemical potentials favour is only noted. The precursor was also run by itself, on the steps that all its cycles on this face share, and once more with its metal's carbides, nitrides, oxides and phosphides free to grow and one atomic layer of the film within reach. Any carbon of its own can also become graphite, with no barrier, in a third such run, and in no other. In those three its own O, and its N except on a nitride, are crowded as its other fragments are. No other solid has a surface of its own, so the model can miss the growth of an oxide that ends a real window. The cycles ended sooner only where they repeated exactly, or were very slow to integrate. Any others are marked as still changing if their deposit varied by over 5% plus 0.005 atoms a nm² in the last 30, unless they swing. A swing's mean can depend on the time steps. Bare foreign adatoms that are under 1e-20 a site name no solid, unless the face also holds islands of them, or bare carbon chains.", "crowding": "A fragment's binding weakens as in DFT's layers of it, or of one with the same two or more atoms other than H, and steeply beyond the densest, which a small cell can make too sharp for a large ligand. Any other, and NH3, is raised by the layer's spreading pressure times its van der Waals footprint, and if it's volatile by at most its binding. Any attraction in DFT's layers is left out, unless single atoms gather into islands. A gas with a calculated vapour pressure counts as volatile above 1e-4 Pa, a sharp switch that can itself start or stop the growth. Only this cycle's own layers lend their curves, so another cycle on this face may crowd the same fragment differently. A molecule that may lie on top of the layer takes almost no room, so one that evaporates slowly can pile up past a layer. A metal complex's saddle is raised as its reactants are, and any other by the mean of its two sides. There are no hydrogen bonds between unlike species, so NH3 and H2O are hindered too much. In 5678 of our rev-vdW-DF2 calculations of a fragment or a saddle in a layer of another, made after this rule was chosen, the mean rise was 0.52 eV, and 0.80 eV by this rule, whose mean error was 0.50 eV (77% of the rises' mean size). 40% of those layers were of O, CO, Cl or F, and 75% on pure metals. A full layer can jam, since a step's products need their whole size in it, which can give a false lack of growth. Growth can be very sensitive to those sizes: making one residue 7% smaller cut one cycle's a hundredfold, and giving fragments that differ only in H their own sizes, in place of one, moved some onsets by over 200 K, in several functionals alike. The model also assumes that H crowds only H, that bare metal atoms crowd only each other, that a co-reactant's own O, N, halogen, Si, B, Al or Zn species crowd only each other (but for O beside a halide or oxide precursor), and that all the rest crowd each other. In DFT's layers those groups do crowd each other. The assumption stands in for a real layer's defects and for reactions on top of it, so the groups' amounts can add up to more than a real face holds. One further run has a single group. Where a layer was calculated in two cells, and its lone fragment binds more strongly in the wider one than in the narrower, that gain is left out, as is any smaller repulsion."}, "checks_against_measurements": ["This model missed our pass mark against published processes (70% of each outcome right, and temperatures within 50 K, better than guessing their median and 75% in order). So did an earlier version, whose cases guided its changes. It ran at its own doses, on flat faces, and is fitted to no case, but wasn't built blind to any. Growth counted, self-limited or not, at any temperature that the paper tried, unless one foreign solid stayed favoured. The figures are rev-vdW-DF2's. Its new cases are too few for a pass. Of 6 processes that grew the metal, it grew it in 3, but all of those are just old cases with one more dose. In 6 that grew an oxide or a nitride, it grew no metal, but nothing else either. For 7 precursors, its temperatures of decomposition were a mean 219 K from the published ones (42% of the absolute temperature; +162 K with its sign), or 120 K (23%; +40 K) if their carbon can become graphite, against 85 K for guessing their median. Many of the published ones are only upper bounds, and one is disputed. On the old cases, which are no test of the changes, it grew the metal in 19 of the 24 that did (RPBE in 4, and rev-vdW-DF2 in 2 if every adsorbate crowds every other), and wrongly in 3 of the 11 that didn't. It was off by 78 K (16%; +58 K) in 18 lowest reported temperatures of growth, against 47 K for guessing, and by 267 K (50%; +255 K) in 8 of decomposition, or 126 K (24%; +37 K) with graphite, against 86 K. Temperatures outside 50 to 650 °C count as those ends, and without graphite 9 of the 15 precursors didn't decompose below 650 °C. Most of the processes that grew the metal burn the ligands of Ru, Rh or Ir, and none confirms the model's growth from a chloride, or of a silicide or an aluminide.", "The model also missed our pass mark on published processes for Co, Cu, Ni, Pt, W and four nitrides, with no silicide or aluminide among them. They were listed beforehand, but the model was then changed after runs on closely related cycles, and a few weren't calculated. In rev-vdW-DF2 it grew the metal in 13 of 15 that did (7 if every adsorbate crowds every other, and 4 in RPBE), though two of those were only a Cu precursor's own decomposition. The count stayed at 13 until more of nitrogen's steps were added, which made it 14, but that came after these results had been seen, so the gain is no test. It grew the metal in just 2 of 12 more that had been set aside as poorer tests. It grew a conducting nitride in 2 of 10 that did, and only from 450 °C. Of 28 that gave an oxide, another nitride or nothing, it wrongly grew the conductor in 11 (4 with that crowding), and nothing in 14. With O₂ or O₃ as the only co-reactant, all 12 processes of Co, Cu, Ni and W really gave oxides, but it gave the metal in 7. It was off by a mean 122 K (23% of the absolute temperature; +89 K with its sign) in 11 lowest reported temperatures of growth, most of all on the nitrides, against 79 K for guessing their median. In 11 temperatures of decomposition, many only bounds and none on Cu or Ni, it was off by 264 K (51%; +264 K), or 135 K (26%; +84 K) with graphite, against 66 K. Those figures count as 650 °C the 2 that didn't grow below that, and the 7 that didn't decompose (1 with graphite).", "Against the tabulated enthalpies of 26 whole reactions of 12 precursors (halides, carbonyls and RuO₄), for each molecule of precursor, the mean absolute error was 1.57 eV (47% of the mean size) in rev-vdW-DF2, 1.59 (47%) in r²SCAN+rVV10, 1.94 (57%) in optB88-vdW and 1.76 (52%) in RPBE. Every one was too far uphill in every method, so the methods' spread doesn't show this error. VASP repeated three of them in all but RPBE, and was a further 0.05 to 0.36 eV uphill (2% to 13% of the error). In rev-vdW-DF2, 93 differences between them of over 0.3 eV (5.1 on average) were 15% off, and 95% had the right sign. So rev-vdW-DF2 missed our pass mark (0.5 eV and 15%). For 3 that burn two precursors' ligands, the mean absolute error was 5.53 eV (8.9% of the mean size) in rev-vdW-DF2, 4.46 (7.1%) in r²SCAN+rVV10, 5.67 (9.1%) in optB88-vdW and 4.88 (7.8%) in RPBE. So rev-vdW-DF2 missed our pass mark (the same).", "Against 15 barriers of small molecules on Ru, Rh, Ir and NiAl, derived from measurements (three are those of functionals that match molecular beams, one of them RPBE), the mean absolute error was 0.41 eV (46% of the mean size) in rev-vdW-DF2, 0.50 (55%) in r²SCAN+rVV10, 0.35 (39%) in optB88-vdW and 0.16 (18%) in RPBE. On average rev-vdW-DF2 put the 7 from the gas 0.56 eV (77%) too low, the 5 splittings on the surface 0.29 eV (31%) too low and the 3 recombinations 0.28 eV (22%) too high. In rev-vdW-DF2, 29 differences between them of over 0.2 eV (0.87 on average) were 58% off, and 86% had the right sign. So rev-vdW-DF2 missed our pass mark (0.2 eV and 25%, with differences under 50% off and 85% right in sign). RPBE met it. Trends between faces are barely tested. No measured case had a halogen, a precursor or a large ligand, or was on Mo or a silicide.", "Against 9 binding energies of H, O and small molecules on Ru, Rh and Ir, derived from measurements, the mean absolute error was 0.33 eV (29% of the mean size) in rev-vdW-DF2, 0.49 (43%) in r²SCAN+rVV10, 0.33 (29%) in optB88-vdW and 0.29 (25%) in RPBE. In rev-vdW-DF2, all of them were too strong. RPBE's error is mostly that of NH₃ and two alkanes, which it binds too weakly or not at all. In rev-vdW-DF2, 7 differences between them of over 0.2 eV (0.61 on average) were 25% off, and 100% had the right sign. So rev-vdW-DF2 missed our pass mark (0.2 eV and 25%, with differences under 50% off and 85% right in sign). Trends between faces are barely tested. No measured case had a halogen, a precursor or a large ligand, or was on Mo or a compound."], "this_network": {"fragments": 67, "steps": {"with a saddle": 90, "with an estimated top": 2, "dropped, since a fragment of theirs falls apart by itself": 1}, "layers": 15}, "how_steps_are_given": "Each functional's list is the reaction energy and the barrier (electronic, in eV), and log10 of the rate constant per second at 200, 300 and 400 °C. All are for the bare face, and count from reactants that lie apart, so crowding changes them. A rate is the constant times each reactant's coverage, and a landing's is for one site at its dose's pressure. The bonds and the prefactor are rev-vdW-DF2's, and the prefactor goes with the electronic barrier at 300 °C. The lists of fastest steps rank only scissions, chosen transfers and desorption, and not additions or most other reverse steps, which may be faster.", "cycle": {"simulation": "rev-vdW-DF2's at 50 °C", "outcome": "unlimited growth", "its last cycle's balance for each Cu atom, to two figures, without traces but with side reactions, which an endless supply of gas can make huge": "2 Cu(P(CH3)3)(acac)(g) → Cu(s) + Cu(acac)2(g) + 2 P(CH3)3(g)", "route": "One closed route along that cycle's net flows, for one unit of Cu. Others run beside it, so its net reaction needn't be the balance. On balance this route takes up no Zn(C2H5)2.", "net": {"reaction": "2 Cu(P(CH3)3)(acac)(g) → Cu(s) + Cu(acac)2(g) + 2 P(CH3)3(g)", "electronic energy, and free energy at 200, 300 and 400 °C with each gas at 1 bar, in eV": {"rev-vdW-DF2": [0.54, -0.07, -0.18, -0.28], "r²SCAN+rVV10": [0.28, -0.33, -0.44, -0.55], "optB88-vdW": [0.55, -0.06, -0.17, -0.28], "RPBE": [0.63, 0.02, -0.09, -0.19]}, "agreement": "The functionals agree on the sign at 300 °C, where they differ by up to 0.35 eV, or 159% of its mean size.", "by_other_methods": {"about": "Enthalpy at 298 K, partly from measurement. The gases and the solid's free atoms are in each method, in Gaussians, with rev-vdW-DF2's vibrations. The atoms condense by their elements' measured enthalpies of sublimation (CRC Handbook, 2000), and a compound forms from its elements in rev-vdW-DF2. It has no spin–orbit coupling, whose lowering of a heavy atom would put deposition further downhill. No rate or simulation uses it. Against the tabulated enthalpies of 12 reductions of gaseous halides and oxides by H₂, the mean absolute error was 0.46 eV (20% of the mean size) in ωB97M-V, 0.55 (23%) in ωB97M(2) and 0.35 (15%) in CCSD(T). So ωB97M-V missed our pass mark (0.5 eV and 15%). On the 26 reactions by which the slabs' methods were checked, the mean absolute error was 0.72 eV (21% of the mean size) in ωB97M-V, 0.85 (25%) in ωB97M(2) and 0.32 (9.4%) in CCSD(T). On the 3 that burn ligands, the mean absolute error was 1.68 eV (2.7% of the mean size) in ωB97M-V, 1.68 (2.7%) in ωB97M(2) and 0.32 (2.1%) in CCSD(T) (on the 1 that gave a value). No scored case had Rh or Ir.", "enthalpy_at_25_°C_eV": {"ωB97M-V": 0.35, "ωB97M(2)": 1.18}}}, "doses": [{"dose": "Cu(P(CH3)3)(acac)", "sum": "2 Cu(P(CH3)3)(acac)(g) → Cu(s) + Cu(acac)2(g) + 2 P(CH3)3(g)", "steps": [{"step": "Cu(P(CH3)3)(acac)(g) → Cu(P(CH3)3)(acac)*", "times": "2", "rev-vdW-DF2": [-1.8, 0.0, 3.7, 3.7, 3.6], "r²SCAN+rVV10": [-2.34, 0.0, 3.7, 3.7, 3.6], "optB88-vdW": [-2.01, 0.0, 3.7, 3.7, 3.6], "RPBE": [0.26, 0.26, -4.7, -4.1, -3.6]}, {"step": "Cu(P(CH3)3)(acac)* → Cu(acac)* + P(CH3)3*", "times": "2", "rev-vdW-DF2": [-0.07, 0.37, 8.0, 8.7, 9.2], "r²SCAN+rVV10": [-0.1, 0.32, 8.6, 9.2, 9.6], "optB88-vdW": [0.0, 0.39, 7.8, 8.6, 9.1], "RPBE": [-0.36, 0.61, 5.4, 6.6, 7.4], "bonds_at_the_saddle": "Cu–P 2.53 Å", "log10_prefactor": 12.0}, {"step": "Cu(acac)* → Cu* + acac*", "rev-vdW-DF2": [0.57, 0.67, 5.7, 7.0, 7.8], "r²SCAN+rVV10": [0.52, 0.65, 5.9, 7.1, 7.9], "optB88-vdW": [0.53, 0.62, 6.3, 7.4, 8.2], "RPBE": [0.96, 1.08, 1.3, 3.3, 4.7], "bonds_at_the_saddle": "Cu–O 2.54 Å", "log10_prefactor": 12.8}, {"step": "Cu(acac)* + acac* → Cu(acac)2*", "rev-vdW-DF2": [0.04, 0.14, 10.9, 11.1, 11.3], "r²SCAN+rVV10": [0.05, 0.14, 10.8, 11.1, 11.3], "optB88-vdW": [-0.02, 0.09, 11.4, 11.6, 11.7], "RPBE": [0.54, 0.54, 7.2, 8.2, 9.0], "bonds_at_the_saddle": "Cu–O 2.41 Å", "log10_prefactor": 12.4}, {"step": "Cu(acac)2* → Cu(acac)2(g)", "rev-vdW-DF2": [1.55, 1.55, 1.6, 4.4, 6.4], "r²SCAN+rVV10": [2.0, 2.0, -3.2, 0.4, 2.9], "optB88-vdW": [1.8, 1.8, -1.0, 2.2, 4.5], "RPBE": [-0.94, 0.0, 13.0, 13.1, 13.1], "log10_prefactor": 18.0}, {"step": "P(CH3)3* → P(CH3)3(g)", "times": "2", "rev-vdW-DF2": [1.46, 1.46, 1.7, 4.2, 6.0], "r²SCAN+rVV10": [1.77, 1.77, -1.5, 1.5, 3.7], "optB88-vdW": [1.51, 1.51, 1.2, 3.8, 5.6], "RPBE": [0.48, 0.48, 12.2, 12.8, 13.1], "log10_prefactor": 17.1}, {"step": "Cu* → Cu(s)", "reaction_energy_eV": {"rev-vdW-DF2": -0.81, "r²SCAN+rVV10": -0.97, "optB88-vdW": -0.76, "RPBE": -0.7}}]}]}, "competing_reactions": {"fastest_steps_of_each_reactant_and_ligand": {"Cu(P(CH3)3)(acac)*": [{"step": "Cu(P(CH3)3)(acac)* → Cu(P(CH3)3)* + acac*", "rev-vdW-DF2": [0.33, 0.37, 9.1, 9.7, 10.2], "r²SCAN+rVV10": [0.28, 0.33, 9.5, 10.1, 10.5], "optB88-vdW": [0.36, 0.37, 9.0, 9.7, 10.2], "RPBE": [0.06, 0.37, 9.0, 9.7, 10.2], "bonds_at_the_saddle": "Cu–O 2.34 Å", "log10_prefactor": 13.0}, {"step": "Cu(P(CH3)3)(acac)* → Cu(acac)* + P(CH3)3*", "values": "as above"}, {"step": "Cu(P(CH3)3)(acac)* + H* → Cu(P(CH3)3)* + Hacac*", "note": "Its top isn't a converged saddle, but is held where a learned potential's was.", "rev-vdW-DF2": [0.24, 0.9, 4.6, 6.2, 7.4], "r²SCAN+rVV10": [0.56, 1.08, 2.7, 4.6, 6.0], "optB88-vdW": [0.27, 0.95, 4.1, 5.8, 7.0], "RPBE": [-0.36, 0.87, 4.9, 6.5, 7.6], "log10_prefactor": 14.2}, {"step": "Cu(P(CH3)3)(acac)* → Cu(P(CH3)3)(acac)(g)", "rev-vdW-DF2": [1.8, 1.8, -0.5, 2.7, 4.9], "r²SCAN+rVV10": [2.34, 2.34, -6.2, -2.0, 1.0], "optB88-vdW": [2.01, 2.01, -2.7, 0.9, 3.4], "RPBE": [-0.26, 0.0, 13.0, 13.1, 13.1], "log10_prefactor": 18.6}], "acac*": [{"step": "acac* → CH3C(O)CHC(CH2)O* + H*", "rev-vdW-DF2": [0.44, 1.16, 1.4, 3.2, 4.5], "r²SCAN+rVV10": [0.18, 1.05, 2.5, 4.1, 5.3], "optB88-vdW": [0.57, 1.29, -0.1, 2.0, 3.5], "RPBE": [0.95, 1.57, -3.0, -0.4, 1.4], "bonds_at_the_saddle": "C–H 1.68 Å", "log10_prefactor": 13.4}, {"step": "acac* → CH3C(CH)O* + CH3CO*", "rev-vdW-DF2": [1.1, 1.28, -0.8, 1.4, 3.1], "r²SCAN+rVV10": [1.03, 1.26, -0.6, 1.6, 3.2], "optB88-vdW": [1.2, 1.38, -1.9, 0.6, 2.3], "RPBE": [1.09, 1.5, -3.2, -0.5, 1.4], "bonds_at_the_saddle": "C–C 2.19 Å", "log10_prefactor": 12.7}], "P(CH3)3*": [{"step": "P(CH3)3* → P(CH3)3(g)", "values": "as above"}, {"step": "P(CH3)3* → P(CH3)2* + CH3*", "rev-vdW-DF2": [0.85, 1.66, -4.4, -1.4, 0.7], "r²SCAN+rVV10": [0.63, 1.66, -4.4, -1.4, 0.8], "optB88-vdW": [0.95, 1.71, -4.9, -1.8, 0.4], "RPBE": [1.01, 1.84, -6.2, -2.9, -0.5], "bonds_at_the_saddle": "C–P 2.58 Å", "log10_prefactor": 13.3}], "C2H5*": [{"step": "C2H5* → C2H4* + H*", "rev-vdW-DF2": [0.1, 0.73, 6.2, 7.4, 8.2], "r²SCAN+rVV10": [0.03, 0.69, 6.7, 7.8, 8.5], "optB88-vdW": [0.12, 0.81, 5.4, 6.7, 7.6], "RPBE": [0.2, 0.87, 4.8, 6.2, 7.2], "bonds_at_the_saddle": "C–H 1.56 Å", "log10_prefactor": 13.8}, {"step": "C2H5* → CH3CH* + H*", "rev-vdW-DF2": [0.64, 1.13, 2.2, 4.0, 5.3], "r²SCAN+rVV10": [0.53, 1.09, 2.6, 4.4, 5.6], "optB88-vdW": [0.72, 1.21, 1.3, 3.3, 4.7], "RPBE": [0.73, 1.24, 1.0, 3.0, 4.5], "bonds_at_the_saddle": "C–H 1.83 Å", "log10_prefactor": 14.0}, {"step": "C2H5* → CH2* + CH3*", "rev-vdW-DF2": [1.02, 1.55, -2.9, -0.1, 1.8], "r²SCAN+rVV10": [0.8, 1.52, -2.6, 0.1, 2.0], "optB88-vdW": [1.1, 1.58, -3.2, -0.4, 1.6], "RPBE": [1.22, 1.67, -4.2, -1.2, 0.9], "bonds_at_the_saddle": "C–C 2.34 Å", "log10_prefactor": 13.5}]}, "the_precursor_alone": {"about": "One dose and purge of the precursor on the clean face at 400 °C, in rev-vdW-DF2's simulation.", "gases_given_off_less_taken_up_per_nm2": {"Cu(P(CH3)3)(acac)(g)": -88, "P(CH3)3(g)": 88, "Cu(acac)2(g)": 38, "CH2CO(g)": 6.7, "Hacac(g)": 5.1, "H2O(g)": 2.6, "CH3CCH(g)": 2.4}, "left_on_each_nm2": {"CH3C(C)O*": 2.9, "CH2CC*": 1.2, "O*": 1.1, "CH3CC*": 0.084, "CH3C(CH)O*": 0.054}, "one_of_its_routes": "Cu(P(CH3)3)(acac)(g) → 1/2 Cu(s) + 1/2 Cu(acac)2(g) + P(CH3)3(g)", "steps": [{"step": "Cu(P(CH3)3)(acac)(g) → Cu(P(CH3)3)(acac)*", "values": "as above"}, {"step": "Cu(P(CH3)3)(acac)* → Cu(acac)* + P(CH3)3*", "values": "as above"}, {"step": "Cu(acac)* → Cu* + acac*", "times": "1/2", "values": "as above"}, {"step": "Cu(acac)* + acac* → Cu(acac)2*", "times": "1/2", "values": "as above"}, {"step": "Cu(acac)2* → Cu(acac)2(g)", "times": "1/2", "values": "as above"}, {"step": "P(CH3)3* → P(CH3)3(g)", "values": "as above"}, {"step": "Cu* → Cu(s)", "times": "1/2", "values": "as above"}]}, "by_thermodynamics": {"about": "Each reactant's most favourable overall reaction by itself or with the film, whatever its rate, among the calculated solids and this network's gases, by rev-vdW-DF2's free energy at 300 °C.", "Cu(P(CH3)3)(acac)": {"reaction": "2 Cu(s) + Cu(P(CH3)3)(acac)(g) → Cu3P(s) + 3 C(s) + CO2(g) + 4 CH4(g)", "electronic energy, and free energy at 200, 300 and 400 °C with each gas at 1 bar, in eV": {"rev-vdW-DF2": [-2.34, -4.97, -5.47, -5.94], "r²SCAN+rVV10": [-2.42, -5.05, -5.55, -6.03], "optB88-vdW": [-2.23, -4.86, -5.36, -5.83], "RPBE": [-2.19, -4.82, -5.31, -5.79]}, "agreement": "The functionals agree on the sign at 300 °C, where they differ by up to 0.24 eV, or 4% of its mean size."}, "Zn(C2H5)2": {"reaction": "Cu(s) + Zn(C2H5)2(g) → CuZn(s) + 3/2 C(s) + 5/2 CH4(g)", "electronic energy, and free energy at 200, 300 and 400 °C with each gas at 1 bar, in eV": {"rev-vdW-DF2": [-2.45, -3.23, -3.38, -3.52], "r²SCAN+rVV10": [-2.71, -3.5, -3.64, -3.78], "optB88-vdW": [-2.42, -3.21, -3.36, -3.49], "RPBE": [-2.02, -2.81, -2.95, -3.09]}, "agreement": "The functionals agree on the sign at 300 °C, where they differ by up to 0.69 eV, or 21% of its mean size."}}, "decomposition_in_the_gas": {"method": "Single points in Gaussian bases in our DFT code, on PBE0-D3(BJ) structures, for the single steps that a search with the learned potential OrbMol-v2 found likeliest. Saddles have transition-state theory's rates, and bonds that break without one a ceiling, from rejoining at every collision. The rates are for 10 Pa of the vapour in 100 Pa of N2, and are forward ones alone, so less is lost where the products rejoin. Surfaces, chains and routes of several steps aren't counted, and can be far faster. Against 5 measured rates of silanes' and aluminium alkyls' eliminations at high pressure, the rates were off by a mean factor of 18.1 in ωB97M-V, 19.8 in PBE0-D3(BJ) and 86.0 in r²SCAN-D4. As free-energy barriers, in ωB97M-V, 8 differences between them of over 0.2 eV (0.68 on average) were 29% off, and 100% had the right sign. So ωB97M-V missed our pass mark (tenfold, with differences under 50% off and 85% right in sign). No transition metal's rate was checked, nor the slowing at low pressure. These rates aren't in the simulation.", "Cu(P(CH3)3)(acac)": {"fastest_at_400_°C": "Cu(P(CH3)3)(acac) → Cu(acac) + P(CH3)3", "log10 of a ceiling on the calculated channels' forward rate per second at 200, 300 and 400 °C": {"ωB97M-V": [-0.7, 2.6, 4.8], "PBE0-D3(BJ)": [-2.0, 1.4, 3.9], "r²SCAN-D4": [-4.5, -0.6, 2.1], "ωB97M(2)": [-3.0, 0.6, 3.1], "CCSD(T)": [-1.6, 1.8, 4.1]}}, "Zn(C2H5)2": {"fastest_at_400_°C": "Zn(C2H5)2 → Zn(C2H5) + C2H5", "doubts": ["The total lacks Zn(C2H5)2 → Zn(CH3CH) + C2H6, which has no rate but may be faster."], "log10 of a ceiling on the calculated channels' forward rate per second at 200, 300 and 400 °C": {"ωB97M-V": [-8.5, -4.7, -1.7], "PBE0-D3(BJ)": [-8.0, -4.0, -0.7], "r²SCAN-D4": [-6.4, -2.9, 0.0], "ωB97M(2)": [-8.7, -5.0, -2.1], "CCSD(T)": [-8.4, -4.7, -2.1]}}}}, "simulated_growth": {"about": "Simulated every 25 °C. Growth is the metal's atoms a nm² in the last cycle, and counts from 0.15. It's unlimited, as in chemical vapour deposition, if it's over 30 or if a dose of the precursor by itself still deposits over a quarter as much after 200 to 1,900 s of it, on the shared steps, which lack any traps or routes that this cycle's add. That deposit may then still be changing, by tenfold or more. What one reactant deposits otherwise is named at about that share, and etching is a net loss of the metal. Such rates assume an endless supply of gas. Self-limited growth needn't be saturated, since the cycle may clear the residues that stop a reactant by itself. A window is where growth is self-limited, the metal's share of the deposit is within 9 at.% of the film's, the precursor doesn't go on depositing with its residues, and no foreign solid is named. One is named only if it's favoured at the end of every dose (in unlimited growth, of the precursor's), among the elements and the incomplete set of compounds, nearly all binary, that were calculated. The face also has to hold over one atom a nm² of each of its foreign elements, even if only in whole ligands, so a solid may be favoured within a window too. Of several, the one that gains most for each of its atoms is named, though another may be more stable. Wherever growth passed those tests as self-limited, up to five cycles were also run with the precursor's dose 100 times as long, and likewise with that of any co-reactant with Al or Zn. The precursor's part of a deposit is its metal, and that co-reactant's is all the rest. Unless that part was then under 4.5 atoms a nm², or under 7.5 times the usual growth, whole runs followed with the dose 10 and 100 times as long, and one that swings gives its mean. A rise from one length to the next is steep if each usual dose's length adds over 0.15 atoms a nm², and over a quarter of the usual growth. Growth doesn't count as self-limited where that part passes 45 atoms a nm² (80 for the precursor on a metal, with a co-reactant of Si or B, or with one of Al or Zn where the precursor alone deposits under 0.15) with or after a steep rise, even if it then levels off. Where the hundredfold dose gave under 45, but over 13.5 and over 22.5 times the usual growth, a dose 1,000 times as long was run too, which counts only if its own rise is steep. All those runs start from the clean face, which a longer dose can poison sooner, so a rise can be missed. The amounts are given up to 400 °C, and not for the further runs. All four functionals put every checked deposition from a halide, a carbonyl or RuO4 too far uphill, by about half of its enthalpy's mean size, so a lack of growth, or etching, may be false even where they agree.", "doubt": "The precursor's carbon has no sink in the model's main runs, so any that stays shuts the face, and limits the growth by assumption. A lack of deposition by the precursor alone, or a window's upper end, is therefore no sign that it's stable. In the other limit, if its carbon can also become graphite with no barrier, which may be too easy, the precursor alone first goes on depositing at 50 °C in rev-vdW-DF2. Only bare C atoms and chains become graphite, so any other fragments can jam the face, and delay that by over 100 K. Zn leaves as fast as its vapour pressure in the model allows at 100 °C in rev-vdW-DF2; 200 to 650 °C in r²SCAN+rVV10. That rate is an upper bound, and the pressure can be several powers of ten off, so any etching, onset or end of growth there is unsure. At 400 °C in rev-vdW-DF2 growth counts as unlimited only because it's over 30 atoms a nm². It may be saturated, since one layer of Zn can reduce about 45 of a monohalide. Growth counts as self-limited at 450 to 625 °C in rev-vdW-DF2; 500 to 600 °C in optB88-vdW, though it's unlimited at a lower temperature. Only thresholds tell the two apart, so it may still rise in step with the dose.", "rev-vdW-DF2": {"outcomes": {"50 °C": "unlimited growth", "75 to 175 °C": "unlimited growth, with solid ZnO favoured", "200 to 250 °C": "unlimited growth, with solid C favoured", "275 to 300 °C": "unlimited growth", "325 to 425 °C": "unlimited growth, with solid C favoured", "450 to 500 °C": "self-limited growth, with solid C favoured", "525 to 625 °C": "self-limited growth", "650 °C": "unlimited growth, with solid C favoured"}, "°C": [100, 150, 200, 250, 300, 350, 400], "Cu in a cycle": [30000, 76000, 77000, 22000, 1400, 190, 50], "Cu from the precursor alone, with no sink for its carbon": [19000, 2100, 0.0054, 0, 0.014, 0.017, 0], "Cu from the precursor alone, if its residues can form solids, and its carbon graphite, with no barrier": [19000, 2100, 0.0055, 0, 0.014, 0.017, 0], "C left in broken ligands by its first dose": [0.78, 3.4, 10, 17, 17, 14, 13]}, "r²SCAN+rVV10": {"outcomes": {"50 to 150 °C": "unlimited growth, with solid ZnO favoured", "175 °C": "unlimited growth, off the film's composition, with solid C favoured", "200 to 425 °C": "unlimited growth, off the film's composition, with solid C favoured; the co-reactant by itself, from the clean face, goes on depositing its own metal", "450 to 550 °C": "the cycles deposit an excess of the co-reactant's metal, off the film's composition, with solid C favoured; the co-reactant by itself, from the clean face, goes on depositing its own metal", "575 to 625 °C": "the cycles deposit an excess of the co-reactant's metal, off the film's composition; the co-reactant by itself, from the clean face, goes on depositing its own metal", "650 °C": "growth; the deposit rises steeply with a longer dose of Zn(C2H5)2, to several layers"}, "°C": [100, 150, 200, 250, 300, 350, 400], "Cu in a cycle": [30000, 71000, 56000, 68000, 9000, 580, 73], "Zn in a cycle": [88, 2100, 25000, 190000, 580000, 3500000, 8700000], "Cu from the precursor alone, with no sink for its carbon": [2600, 13000, 0, 0, 0, 0.0063, 0.011], "Cu from the precursor alone, if its residues can form solids, and its carbon graphite, with no barrier": [2600, 13000, 0, 0, 0, 0.01, 0.021], "atoms from Zn(C2H5)2 alone, in one dose after a long exposure of the clean face": [90, 2100, 25000, 190000, 1000000, 4200000, 9100000], "still_changing_in_the_last_cycle": "300 °C", "C left in broken ligands by its first dose": [4.6, 7.6, 13, 12, 17, 17, 16]}, "optB88-vdW": {"outcomes": {"50 °C": "unlimited growth", "75 to 200 °C": "unlimited growth, with solid ZnO favoured", "225 to 325 °C": "unlimited growth", "350 to 475 °C": "unlimited growth, with solid C favoured", "500 to 525 °C": "self-limited growth, with solid C favoured", "550 to 600 °C": "self-limited growth", "625 to 650 °C": "unlimited growth, with solid C favoured"}, "°C": [100, 150, 200, 250, 300, 350, 400], "Cu in a cycle": [58000, 79000, 73000, 62000, 5700, 750, 140], "Cu from the precursor alone, with no sink for its carbon": [56000, 74000, 0.02, 0.01, 0.029, 0.029, 0], "the same if its residues can form solids": [56000, 74000, 0.025, 0.017, 0.029, 0.062, 0.11], "Cu from the precursor alone, if its residues can form solids, and its carbon graphite, with no barrier": [56000, 74000, 0.025, 0.017, 0.029, 0.062, 0.12], "C left in broken ligands by its first dose": [0.081, 0.45, 4.9, 16, 17, 15, 12]}, "RPBE": {"outcomes": {"50 to 650 °C": "no growth of Cu"}, "°C": [100, 150, 200, 250, 300, 350, 400], "Cu in a cycle": [0, 0, 0, 0, 0, 0, 0], "Cu from the precursor alone, with no sink for its carbon": [0, 0, 0, 0, 0, 0, 0], "Cu from the precursor alone, if its residues can form solids, and its carbon graphite, with no barrier": [0, 0, 0, 0, 0, 0, 0], "C left in broken ligands by its first dose": [0, 0, 0, 0, 0, 0, 0], "at_400_°C_where_the_cycles_give_no_growth": {"left_on_each_nm2": {}, "most_limiting_step": "Cu(P(CH3)3)(acac)* → Cu(P(CH3)3)* + acac*, in the dose and purge of Cu(P(CH3)3)(acac). Its barrier on the bare face is 0.37 eV. Made ten times faster both ways, it raises the growth a few cycles later from 5.8e-06 to 4.7e-05, the most of 41 tried that pile up no residue. Over the last 20 of 200 more cycles the mean growth is 4.7e-05 with that haste, and 5.8e-06 without."}}, "rev-vdW-DF2, if every adsorbate crowds every other": {"50 °C": "unlimited growth", "75 °C": "unlimited growth, with solid ZnO favoured", "100 to 125 °C": "no growth of Cu", "150 °C": "unlimited growth, with solid ZnO favoured", "175 °C": "growth; the deposit rises steeply with a longer dose of Cu(P(CH3)3)(acac), to several layers", "200 °C": "growth, with solid ZnO favoured; the deposit rises steeply with a longer dose of Cu(P(CH3)3)(acac), to several layers", "225 to 325 °C": "unlimited growth", "350 to 425 °C": "unlimited growth, with solid C favoured", "450 to 650 °C": "self-limited growth"}}, "one_simulated_cycle": {"about": "Cycle 42 of rev-vdW-DF2's simulation at 50 °C, on each nm². Only the largest amounts are given.", "doses": [{"dose": "Cu(P(CH3)3)(acac)", "gases_given_off_less_taken_up": {"Cu(P(CH3)3)(acac)(g)": -3600, "P(CH3)3(g)": 3600, "Cu(acac)2(g)": 1800, "Zn(C2H5)(acac)(g)": 3.5, "Zn(C2H5)2(g)": 0.24, "C2H6(g)": 0.088, "Hacac(g)": 0.087}, "left_after_its_purge": {"acac*": 2.4, "Zn(acac)*": 0.71, "P(CH3)3*": 0.19, "H*": 0.1}}, {"dose": "Zn(C2H5)2", "gases_given_off_less_taken_up": {"Zn(C2H5)2(g)": -6.8, "C2H4(g)": 3.5, "Zn(C2H5)(acac)(g)": 3.1, "C2H6(g)": 2.9, "H2(g)": 0.22, "P(CH3)3(g)": 0.19}, "left_after_its_purge": {"Zn(C2H5)*": 4.2, "Zn*": 0.32, "H*": 0.26}}]}, "simulated_window_up_to_400_°C": {"rev-vdW-DF2": "none", "r²SCAN+rVV10": "none", "optB88-vdW": "none", "RPBE": "none", "agreement": "No functional has one.", "rev-vdW-DF2, if every adsorbate crowds every other": "none"}}